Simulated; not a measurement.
{"formula": "WSeS", "space_group": "P-3m1", "property": "Seebeck coefficient against doping and temperature", "of": {"carriers": "electrons"}, "method": {"name": "Boltzmann equation at a constant relaxation time, on r²SCAN's bands with spin–orbit coupling and without rVV10", "program": "The DFT code and BoltzTraP2 26.3.1", "known_error": "In our tests on 18 doped crystals with gaps under 1 eV in r²SCAN, it missed 76 measured coefficients by 24 μV/K in the median, and nine in ten by under 100. Our checks add no k-points between the lines that a note describes, so a value can occasionally be off by several times what they show, above all where many bands cross near an edge, as in a supercell."}, "notes": ["Each mass is that of one parabolic band with as many electrons and the same conductivity or Seebeck coefficient. Those are of the electrons alone, and count the undoped crystal's own among them.", "While one sign of carrier conducts, the coefficient depends on how the relaxation time changes with energy, and not on its length. The second set of values has scattering in proportion to the density of states, which in doped crystals missed measurements by more, nearly always falling short, and sometimes had the wrong sign.", "Doping only moves the Fermi level in the static crystal's bands, which is crude at 10²¹ per cm³. Phonon drag and polarons are left out, and whether the crystal can be so doped or so heated isn't calculated.", "The remaining notes are on the crystal's structure and ground state.", "With spin–orbit coupling a gap in r²SCAN+rVV10 is usually too narrow, so it needn't be nearer the real one than the gap without."], "caution": "Some of these results are doubtful; see the notes after them.", "values": {"net_doping_per_cm3": [1e+18, 1e+19, 1e+20, 1e+21], "seebeck_coefficient_microvolt_per_K": {"300 K": [-503, -306, -115, -40], "600 K": [-563, -372, -178, -70], "900 K": [-270, -406, -230, -97]}, "seebeck_coefficient_with_scattering_by_density_of_states_microvolt_per_K": {"300 K": [-484, -288, -105, 21], "600 K": [-540, -348, -151, 19], "900 K": [-282, -366, -181, -2]}, "seebeck_coefficient_by_axis_microvolt_per_K": {"a": {"300 K": [-503, -306, -115, -39], "600 K": [-563, -372, -177, -69], "900 K": [-280, -406, -229, -95]}, "c": {"300 K": [null, null, null, null], "600 K": [null, null, null, null], "900 K": [437, null, null, null]}}, "conductivity_over_relaxation_time_1e18_per_ohm_m_s": {"300 K": [0.059, 0.59, 5.9, 40], "600 K": [0.057, 0.56, 5.5, 38], "900 K": [0.14, 0.53, 4.9, 36]}, "conductivity_over_relaxation_time_by_axis_1e18_per_ohm_m_s": {"a": {"300 K": [0.089, 0.89, 8.8, 59], "600 K": [0.086, 0.84, 8.2, 57], "900 K": [0.21, 0.79, 7.4, 53]}, "c": {"300 K": [null, null, null, null], "600 K": [null, null, null, null], "900 K": [0.0056, null, null, null]}}, "undoped_seebeck_coefficient_microvolt_per_K": {"600 K": -170, "900 K": -133}, "undoped_seebeck_coefficient_with_scattering_by_density_of_states_microvolt_per_K": {"600 K": -204, "900 K": -170}, "undoped_seebeck_coefficient_by_axis_microvolt_per_K": {"a": {"600 K": -181, "900 K": -146}, "c": {"600 K": 827, "900 K": 530}}, "undoped_conductivity_over_relaxation_time_1e18_per_ohm_m_s": {"600 K": 0.0075, "900 K": 0.12}, "undoped_conductivity_over_relaxation_time_by_axis_1e18_per_ohm_m_s": {"a": {"600 K": 0.011, "900 K": 0.18}, "c": {"600 K": 0.00025, "900 K": 0.0072}}, "undoped_carriers_of_each_sign_per_cm3": {"600 K": 8.1e+16, "900 K": 1.5e+18}, "fermi_level_above_the_conduction_band_bottom_eV": {"300 K": [-0.09, -0.03, 0.06, 0.33], "600 K": [-0.23, -0.11, 0.03, 0.31], "900 K": [-0.33, -0.21, -0.01, 0.28]}, "conductivity_mass_in_electron_masses": {"300 K": [0.48, 0.48, 0.48, 0.71], "600 K": [0.5, 0.5, 0.51, 0.74], "900 K": [0.55, 0.55, 0.57, 0.79]}, "seebeck_mass_in_electron_masses": {"300 K": [1.1, 1.1, 0.92, 1.3], "600 K": [0.91, 0.9, 0.85, 1.2], "900 K": [0.9, 0.9, 0.89, 1.2]}, "highest_power_factor_over_relaxation_time_1e10_W_per_m_K2_s": {"300 K": 8.5, "600 K": 19, "900 K": 33}, "doping_at_that_power_factor_per_cm3": {"300 K": 5e+19, "600 K": 1e+21, "900 K": 9e+20}, "seebeck_coefficient_at_that_power_factor_microvolt_per_K": {"300 K": -163, "600 K": -70, "900 K": -100}, "with_a_coefficient_of_at_least_100_microvolt_per_K": {"highest_power_factor_over_relaxation_time_1e10_W_per_m_K2_s": {"600 K": 17}, "doping_at_that_power_factor_per_cm3": {"600 K": 1e+20}, "seebeck_coefficient_at_that_power_factor_microvolt_per_K": {"600 K": -163}}, "gap_of_these_bands_eV": 0.73}, "structure": {"cell": {"a": 3.232, "c": 25.659}, "sites": [["W", "2d", "1/3", "2/3", 0.1207], ["W", "2d", "1/3", "2/3", 0.6293], ["Se", "2d", "1/3", "2/3", 0.3048], ["Se", "2d", "1/3", "2/3", 0.4365], ["S", "2d", "1/3", "2/3", 0.8191], ["S", "2d", "1/3", "2/3", 0.9393]], "relaxed_in": "r²SCAN+rVV10", "starting_structure": "a calculated one from the Alexandria database"}, "ground_state": {"method": "r²SCAN+rVV10", "program": "dft", "energy_above_hull_meV_per_atom": 13, "magnetic_order": "none"}, "notes_on_the_results": {"notes": ["The undoped crystal's own electrons and holes change the coefficient by 10 μV/K or more up to 10¹⁹ per cm³ at 900 K, and the second set's often at heavier doping and lower temperature too. Those values hang on the gap, and on giving electrons and holes the same relaxation time. r²SCAN usually makes a gap too narrow. HSE06 gives these bands a gap of 0.96 eV.", "The bands have a gap of 0.73 eV, against a gap of 0.85 eV without spin–orbit coupling.", "The sums count the calculated bands' states within 1.2 eV of the band edges, with BoltzTraP2's limit on the Fermi function's argument (fd._FD_XMAX) set to 60. For the second set, our script finds the mean squared velocity at each energy in bins of 0.005 meV, on up to eight randomly shifted k-meshes.", "BoltzTraP2 interpolated the bands from 583 k-points that symmetry leaves distinct, and misses further points near the edges by about 1 meV. The crystal's lattice planes lie up to 25.7 Å apart, so each k-point near a band edge was put on a line of 16 across the zone, at right angles to those planes. As a check, the sums were repeated with lines of half as many, and with a Fourier series that is smoother from one line to the next, each time with other random shifts. That changes the given tables of Seebeck coefficients and conductivities by 5% or less, with a coefficient's size taken as at least 86 μV/K and at most 500. Any that it changes by over 5%, or doesn't give, is null, as is an axis's coefficient wherever its conductivity is. So is any mass or power factor that rests on one, or itself changes by over 10%, or whose best doping isn't settled.", "The undoped values hang on the gap, and the coefficient above all on the assumption that electrons and holes have the same relaxation time. At 600 K they hold only for a perfect crystal, since a real one's defects can outnumber so few carriers. At 300 K so few carriers cross the gap that they aren't given.", "The values without an axis are for grains of all orientations side by side. It can conduct under 5% as well along c as it does at best, so the coefficient there is of little use, and a few carriers of the other sign can set it.", "The highest power factor is sought among the dopings of 10¹⁷ to 10²¹ per cm³ that give the coefficient the carriers' own sign, and leave the Fermi level within 0.5 eV of the gap. At 600 K it is still rising at one of those limits. At 600 K its coefficient is under 100 μV/K in size, so the carriers' own conduction of heat would leave a poor thermoelectric.", "The remaining notes are on the crystal's structure and ground state.", "At its size, the gap in r²SCAN+rVV10 is typically 20 to 40% too narrow, by our tests, and can be under half the real one."]}, "run_times": {"this_property": ["r²SCAN single point, 2 runs (12 atoms): 7 s (49 k-points) and 13 s (225 k-points) on 4 vCPUs (AMD EPYC).", "r²SCAN single point with band energies (12 atoms, 144 k-points, bands at 122 k-points): 13 s on 16 vCPUs (AMD EPYC).", "r²SCAN single point with band energies (12 atoms, 144 k-points, bands at 21 k-points): 9 s on 4 vCPUs (AMD EPYC).", "r²SCAN+SOC single point with band energies, 6 runs (12 atoms, 144 k-points): from 16 s (bands at 27 k-points) to 1.9 min (bands at 170 k-points) on 16 vCPUs, summing to 5.3 min.", "BoltzTraP2, band interpolation and Boltzmann transport, 3 runs (12 atoms, 11 bands): from 17 s (299 irreducible k-points) to 76 s (583 irreducible k-points) on 4 vCPUs (AMD EPYC), summing to 2.8 min.", "Together these used 1.7 vCPU-hours."]}}